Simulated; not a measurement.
{"formula": "C10H8Cl2N2OSV", "space_group": "P-1", "property": "magnetic ground state among collinear orders", "method": {"name": "r²SCAN+rVV10", "program": "dft", "known_error": "On insulators without a U in our tests, it told rightly whether a magnet has a net moment or is an antiferromagnet in 124 of 135, missed measured ordered moments by 0.4 μB on average, and gave an order to 9 of 22 that really have none. Its competing phases and elements may have used any of our builds. Put on one zero, their energies agreed within 0.13 meV per atom in nine of ten, but about one magnetic run in fifty ended in another state."}, "notes": ["The moments are spins alone, and a site's is that within a sphere whose radius is about 0.4 of its atom's shortest bond.", "Without a U, the gap in r²SCAN+rVV10 of a compound with moments on an open d shell can be several times too narrow."], "caution": "Some of these results are doubtful; see the notes after them.", "values": {"magnetic_order": "antiferromagnetic", "kind_of_order_is_decided_in_this_method": false, "net_moment_μB_per_formula_unit": 0.0, "site_moments_μB": {"V": [0.63, -0.63], "O": [0.1, -0.1]}, "list_of_orders": [{"order": "spins opposed in none of the V–V pairs at 6.25 Å, all at 6.89 Å, none at 7.29 Å and none at 7.52 Å", "energy_meV_per_magnetic_atom": -0.4}, {"order": "the ground state's order (spins opposed in all of the V–V pairs at 6.25 Å, all at 6.89 Å, none at 7.29 Å and all at 7.52 Å)", "energy_meV_per_magnetic_atom": -0.4}, {"order": "spins opposed in none of the V–V pairs at 6.25 Å, none at 6.89 Å, all at 7.29 Å and all at 7.52 Å", "energy_meV_per_magnetic_atom": -0.4}, {"order": "spins opposed in all of the V–V pairs at 6.25 Å, none at 6.89 Å, all at 7.29 Å and none at 7.52 Å", "energy_meV_per_magnetic_atom": -0.4}, {"order": "parallel spins", "energy_meV_per_magnetic_atom": 0}]}, "structure": {"cell": {"a": 7.289, "b": 7.73, "c": 12.504, "alpha": 75.14, "beta": 78.17, "gamma": 63.14}, "sites": [["N", "2i", 0.1615, 0.4205, 0.1906], ["N", "2i", 0.3279, 0.3676, 0.3824], ["H", "2i", 0.0572, 0.2167, 0.1829], ["H", "2i", 0.0671, 0.0869, 0.8907], ["H", "2i", 0.1693, 0.6693, 0.6138], ["H", "2i", 0.2003, 0.8284, 0.4138], ["H", "2i", 0.2619, 0.5304, 0.9027], ["H", "2i", 0.2352, 0.3092, 0.6595], ["H", "2i", 0.3231, 0.1746, 0.9421], ["H", "2i", 0.3354, 0.128, 0.5054], ["V", "2i", 0.4395, 0.2097, 0.252], ["C", "2i", 0.0225, 0.3724, 0.1649], ["C", "2i", 0.0434, 0.239, 0.8776], ["C", "2i", 0.1275, 0.6107, 0.1715], ["C", "2i", 0.1543, 0.4857, 0.8822], ["C", "2i", 0.1867, 0.289, 0.9047], ["C", "2i", 0.2112, 0.584, 0.549], ["C", "2i", 0.2294, 0.6741, 0.4383], ["C", "2i", 0.2477, 0.3861, 0.5747], ["C", "2i", 0.2862, 0.5606, 0.3572], ["C", "2i", 0.3057, 0.2824, 0.4892], ["O", "2i", 0.3792, 0.0298, 0.2969], ["S", "2i", 0.3124, 0.664, 0.2136], ["Cl", "2i", 0.2333, 0.9099, 0.6913], ["Cl", "2i", 0.4273, 0.7765, 0.9325]], "relaxed_in": "r²SCAN+rVV10", "starting_structure": "a measured one from the Crystallography Open Database"}, "ground_state": {"method": "r²SCAN+rVV10", "program": "dft", "energy_above_hull_meV_per_atom": 263}, "notes_on_the_results": {"notes": ["By their coarse meshes of k-points, the list's energies can be several meV off.", "The lowest orders that were compared lie within 1 meV per magnetic atom of each other, so in this method the crystal would order only below about 10 K, if at all, unless other pairs of spins couple more strongly.", "The magnetic order is undecided, since the lowest states are too close to rank with confidence. One of them has a net moment of 1.0 μB per formula unit, and the values are for another. Spins are opposed in all of the V–V pairs at 6.25 Å and in all at 6.89 Å. The spins form alternating (001) layers, 6.1 Å apart. With its spins parallel, the net moment is 1.00 μB per formula unit, which counts the spin outside the spheres too.", "This is the lowest state found from 17 collinear starts. The list's distances and energies, per V, are from rougher runs with fewer k-points, on the structure relaxed from parallel spins. With the full k-points, and relaxed only where that promised a gain, this state lies 0.4 meV per V below parallel spins. Relaxing this order promised next to no gain, so its structure is the one to which the parallel start relaxed. The gap depends on the order: in r²SCAN+rVV10 and on the same k-points, another state, with a net moment of 1.0 μB per formula unit, has a gap that is 0.13 eV narrower. The list leaves out further states, from −0.2 up."]}}